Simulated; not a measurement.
{"material": "amorphous Hf₁O₁.₂₂N₀.₅₂ on 4H-SiC", "family": "amorphous insulators on GaN and silicon carbide", "design": {"channel": "4H-SiC", "host": "Hf", "guest": "Hf", "share": 0.2, "nitrogen": 0.3}, "what": "one periodic stack of amorphous Hf₁O₁.₂₂N₀.₅₂ and 4H-SiC(0001), with two interfaces", "formula": "Hf36C120H24N22O51Si120", "method": "Quenched from the melt with the learned potential PET-MAD, and partly relaxed in r²SCAN with the channel's inner planes held. The barriers use this stack's line-up, HSE06 edges for the channel, and dielectric-dependent PBE0 edges for the vibrating glass. The channel is two mirrored halves, whose backs are capped with hydrogen and face each other across a gap.", "check_against_measurements": {"summary": "Barriers for holes were compared with 18 photoemission values from three groups, mostly of simple oxides on GaN. A change of insulator within one group's values was 0.63 eV off, against 1.03 eV for predicting no change, but among the metal oxides alone it was hardly better than predicting no change. Barriers for electrons failed the same check (1.6 eV off, no better than no change), and oxynitrides, the interface's own dipole and the other properties are unchecked.", "properties": {"barrier for holes": {"bar": "missed, with an error in a change of 0.63 eV, where 0.5 was allowed and predicting no change gives 1.03", "least_change_taken_as_resolved": "0.65 eV"}}, "failed": {"barrier for electrons": "an error in a change of 1.63 eV, against a bar of 0.50 and 1.60 for predicting no change"}}, "known_limit": "Against 12 measured cases on GaN and SiC, ten of this method's conduction edges were within about 0.8 eV, as often high as low. MgO's was about 3 eV too low, and that of an oxide of Al and Ti 1.5 eV too high. So a change in the barrier for electrons between insulators was no better than predicting none.", "caveats": ["By our own rule, a cell is partly crystallised if its cations' strongest Bragg peak is over half a perfect crystal's. Glassy ones have 0.15 to 0.4 of it, and some lie between.", "The hybrid's gaps of these glasses can miss those of real films by about 2 eV either way. Silica's is 9.9 eV against a measured 8.9 (Afanas'ev and Stesmans, 2000), and MgO's barriers on GaN are 2.3 eV for holes and 0.1 for electrons, against a measured 1.2 and 2.8 (Supardan and colleagues, 2019)."], "against_photoemission": "This very pair wasn't compared. In the check's HfO₂ on 4H-SiC, the insulator's conduction edge over the channel's valence edge is 0.23 eV above one group's measured value, and the barrier for holes is 0.57 eV above one group's measured value. Nitrogen moves the valence edge, and this design may miss by another amount.", "quench_ps": 13.8, "partly_crystallised": false, "strongest_bragg_peak_of_the_cations": 0.268, "barriers_ev": {"electrons": 0.208, "holes": 0.966}, "r2scan_gap_at_one_k_point_ev": 2.835, "largest_force_left_ev_angstrom": 0.138, "structure_from_learned_potential": {"lattice_angstrom": [[9.228, 5.328, 0.0], [-9.228, 5.328, 0.0], [0.0, 0.0, 43.741]], "sites_fractional": [["Si", 0.9984, 0.5028, 0.6255], ["Si", 0.1663, 0.8359, 0.6271], ["Si", 0.9946, 0.999, 0.6272], ["Si", 0.1586, 0.33, 0.6253], ["Si", 0.3289, 0.6695, 0.6259], ["Si", 0.3306, 0.1674, 0.6274], ["Si", 0.4932, 0.4985, 0.6262], ["Si", 0.6658, 0.8315, 0.6271], ["Si", 0.4954, 0.0034, 0.6273], ["Si", 0.6645, 0.3357, 0.6263], ["Si", 0.8311, 0.6664, 0.626], ["Si", 0.8277, 0.1704, 0.6255], ["C", 0.1644, 0.6688, 0.6117], ["C", 0.3312, 0.002, 0.612], ["C", 0.1622, 0.1643, 0.6125], ["C", 0.3269, 0.4997, 0.6123], ["C", 0.4998, 0.8362, 0.6133], ["C", 0.4977, 0.3345, 0.6124], ["C", 0.6625, 0.6646, 0.6122], ["C", 0.8296, 0.0014, 0.6128], ["C", 0.6617, 0.1679, 0.6121], ["C", 0.8304, 0.5004, 0.6118], ["C", 0.9979, 0.8347, 0.6127], ["C", 0.996, 0.3341, 0.6114], ["Si", 0.1664, 0.6673, 0.5688], ["Si", 0.333, 0.0004, 0.5692], ["Si", 0.1658, 0.1657, 0.5691], ["Si", 0.3322, 0.5, 0.5689], ["Si", 0.5001, 0.8342, 0.5694], ["Si", 0.4998, 0.3335, 0.5691], ["Si", 0.6658, 0.6661, 0.569], ["Si", 0.8327, 0.0001, 0.5692], ["Si", 0.6654, 0.1667, 0.5689], ["Si", 0.8325, 0.5, 0.5688], ["Si", 0.0001, 0.834, 0.5692], ["Si", 0.9994, 0.3334, 0.5685], ["C", 0.1667, 0.5, 0.5547], ["C", 0.3333, 0.8333, 0.5547], ["C", 0.1667, 1.0, 0.5547], ["C", 0.3333, 0.3333, 0.5547], ["C", 0.5, 0.6667, 0.5547], ["C", 0.5, 0.1667, 0.5547], ["C", 0.6667, 0.5, 0.5547], ["C", 0.8333, 0.8333, 0.5547], ["C", 0.6667, 1.0, 0.5547], ["C", 0.8333, 0.3333, 0.5547], ["C", 0.0, 0.6667, 0.5547], ["C", 0.0, 0.1667, 0.5547], ["Si", 0.1667, 0.5, 0.5114], ["Si", 0.3333, 0.8333, 0.5114], ["Si", 0.1667, 1.0, 0.5114], ["Si", 0.3333, 0.3333, 0.5114], ["Si", 0.5, 0.6667, 0.5114], ["Si", 0.5, 0.1667, 0.5114], ["Si", 0.6667, 0.5, 0.5114], ["Si", 0.8333, 0.8333, 0.5114], ["Si", 0.6667, 1.0, 0.5114], ["Si", 0.8333, 0.3333, 0.5114], ["Si", 0.0, 0.6667, 0.5114], ["Si", 0.0, 0.1667, 0.5114], ["C", 0.1667, 0.6667, 0.497], ["C", 0.3333, 0.0, 0.497], ["C", 0.1667, 0.1667, 0.497], ["C", 0.3333, 0.5, 0.497], ["C", 0.5, 0.8333, 0.497], ["C", 0.5, 0.3333, 0.497], ["C", 0.6667, 0.6667, 0.497], ["C", 0.8333, 0.0, 0.497], ["C", 0.6667, 0.1667, 0.497], ["C", 0.8333, 0.5, 0.497], ["C", 0.0, 0.8333, 0.497], ["C", 0.0, 0.3333, 0.497], ["Si", 0.1667, 0.6667, 0.4538], ["Si", 0.3333, 0.0, 0.4538], ["Si", 0.1667, 0.1667, 0.4538], ["Si", 0.3333, 0.5, 0.4538], ["Si", 0.5, 0.8333, 0.4538], ["Si", 0.5, 0.3333, 0.4538], ["Si", 0.6667, 0.6667, 0.4538], ["Si", 0.8333, 0.0, 0.4538], ["Si", 0.6667, 0.1667, 0.4538], ["Si", 0.8333, 0.5, 0.4538], ["Si", 0.0, 0.8333, 0.4538], ["Si", 0.0, 0.3333, 0.4538], ["C", 1.0, 0.5, 0.4396], ["C", 0.1667, 0.8333, 0.4396], ["C", 0.0, 0.0, 0.4396], ["C", 0.1667, 0.3333, 0.4396], ["C", 0.3333, 0.6667, 0.4396], ["C", 0.3333, 0.1667, 0.4396], ["C", 0.5, 0.5, 0.4396], ["C", 0.6667, 0.8333, 0.4396], ["C", 0.5, 1.0, 0.4396], ["C", 0.6667, 0.3333, 0.4396], ["C", 0.8333, 0.6667, 0.4396], ["C", 0.8333, 0.1667, 0.4396], ["Si", 1.0, 0.5, 0.3963], ["Si", 0.1667, 0.8333, 0.3963], ["Si", 0.0, 0.0, 0.3963], ["Si", 0.1667, 0.3333, 0.3963], ["Si", 0.3333, 0.6667, 0.3963], ["Si", 0.3333, 0.1667, 0.3963], ["Si", 0.5, 0.5, 0.3963], ["Si", 0.6667, 0.8333, 0.3963], ["Si", 0.5, 1.0, 0.3963], ["Si", 0.6667, 0.3333, 0.3963], ["Si", 0.8333, 0.6667, 0.3963], ["Si", 0.8333, 0.1667, 0.3963], ["C", 0.1667, 0.6667, 0.3818], ["C", 0.3333, 0.0, 0.3818], ["C", 0.1667, 0.1667, 0.3818], ["C", 0.3333, 0.5, 0.3818], ["C", 0.5, 0.8333, 0.3818], ["C", 0.5, 0.3333, 0.3818], ["C", 0.6667, 0.6667, 0.3818], ["C", 0.8333, 0.0, 0.3818], ["C", 0.6667, 0.1667, 0.3818], ["C", 0.8333, 0.5, 0.3818], ["C", 0.0, 0.8333, 0.3818], ["C", 0.0, 0.3333, 0.3818], ["H", 0.1667, 0.6667, 0.3574], ["H", 0.3333, 0.0, 0.3574], ["H", 0.1667, 0.1667, 0.3574], ["H", 0.3333, 0.5, 0.3574], ["H", 0.5, 0.8333, 0.3574], ["H", 0.5, 0.3333, 0.3574], ["H", 0.6667, 0.6667, 0.3574], ["H", 0.8333, 0.0, 0.3574], ["H", 0.6667, 0.1667, 0.3574], ["H", 0.8333, 0.5, 0.3574], ["H", 0.0, 0.8333, 0.3574], ["H", 0.0, 0.3333, 0.3574], ["Si", 0.9978, 0.4992, 0.9987], ["Si", 0.1689, 0.8337, 0.9976], ["Si", 0.001, 0.9997, 0.9979], ["Si", 0.1743, 0.34, 0.998], ["Si", 0.3348, 0.6678, 0.0007], ["Si", 0.332, 0.1664, 0.001], ["Si", 0.5037, 0.5029, 0.0006], ["Si", 0.6686, 0.8312, 0.9994], ["Si", 0.5026, 0.0019, 0.0002], ["Si", 0.6679, 0.3376, 0.0021], ["Si", 0.8361, 0.667, 1.0], ["Si", 0.8363, 0.1675, 0.0002], ["C", 0.1664, 0.6666, 0.0134], ["C", 0.3338, 0.9996, 0.014], ["C", 0.166, 0.1684, 0.0132], ["C", 0.3365, 0.5024, 0.0146], ["C", 0.5023, 0.8343, 0.0139], ["C", 0.4991, 0.3335, 0.0147], ["C", 0.6703, 0.6675, 0.0145], ["C", 0.835, 0.0, 0.0137], ["C", 0.67, 0.1696, 0.0143], ["C", 0.8351, 0.5017, 0.0148], ["C", 0.0027, 0.8347, 0.0131], ["C", 0.0034, 0.3349, 0.0129], ["Si", 0.1663, 0.6667, 0.0571], ["Si", 0.3329, 0.9994, 0.0574], ["Si", 0.166, 0.1669, 0.0571], ["Si", 0.3334, 0.5001, 0.0576], ["Si", 0.5004, 0.8334, 0.0574], ["Si", 0.4995, 0.3333, 0.0579], ["Si", 0.6675, 0.6671, 0.0576], ["Si", 0.8339, 0.9999, 0.0572], ["Si", 0.6675, 0.1671, 0.0578], ["Si", 0.8341, 0.5007, 0.0579], ["Si", 0.0007, 0.8339, 0.0569], ["Si", 0.0009, 0.3337, 0.057], ["C", 0.1667, 0.5, 0.0718], ["C", 0.3333, 0.8333, 0.0718], ["C", 0.1667, 1.0, 0.0718], ["C", 0.3333, 0.3333, 0.0718], ["C", 0.5, 0.6667, 0.0718], ["C", 0.5, 0.1667, 0.0718], ["C", 0.6667, 0.5, 0.0718], ["C", 0.8333, 0.8333, 0.0718], ["C", 0.6667, 1.0, 0.0718], ["C", 0.8333, 0.3333, 0.0718], ["C", 0.0, 0.6667, 0.0718], ["C", 0.0, 0.1667, 0.0718], ["Si", 0.1667, 0.5, 0.1151], ["Si", 0.3333, 0.8333, 0.1151], ["Si", 0.1667, 1.0, 0.1151], ["Si", 0.3333, 0.3333, 0.1151], ["Si", 0.5, 0.6667, 0.1151], ["Si", 0.5, 0.1667, 0.1151], ["Si", 0.6667, 0.5, 0.1151], ["Si", 0.8333, 0.8333, 0.1151], ["Si", 0.6667, 1.0, 0.1151], ["Si", 0.8333, 0.3333, 0.1151], ["Si", 0.0, 0.6667, 0.1151], ["Si", 0.0, 0.1667, 0.1151], ["C", 0.1667, 0.6667, 0.1295], ["C", 0.3333, 0.0, 0.1295], ["C", 0.1667, 0.1667, 0.1295], ["C", 0.3333, 0.5, 0.1295], ["C", 0.5, 0.8333, 0.1295], ["C", 0.5, 0.3333, 0.1295], ["C", 0.6667, 0.6667, 0.1295], ["C", 0.8333, 0.0, 0.1295], ["C", 0.6667, 0.1667, 0.1295], ["C", 0.8333, 0.5, 0.1295], ["C", 0.0, 0.8333, 0.1295], ["C", 0.0, 0.3333, 0.1295], ["Si", 0.1667, 0.6667, 0.1727], ["Si", 0.3333, 0.0, 0.1727], ["Si", 0.1667, 0.1667, 0.1727], ["Si", 0.3333, 0.5, 0.1727], ["Si", 0.5, 0.8333, 0.1727], ["Si", 0.5, 0.3333, 0.1727], ["Si", 0.6667, 0.6667, 0.1727], ["Si", 0.8333, 0.0, 0.1727], ["Si", 0.6667, 0.1667, 0.1727], ["Si", 0.8333, 0.5, 0.1727], ["Si", 0.0, 0.8333, 0.1727], ["Si", 0.0, 0.3333, 0.1727], ["C", 1.0, 0.5, 0.187], ["C", 0.1667, 0.8333, 0.187], ["C", 0.0, 0.0, 0.187], ["C", 0.1667, 0.3333, 0.187], ["C", 0.3333, 0.6667, 0.187], ["C", 0.3333, 0.1667, 0.187], ["C", 0.5, 0.5, 0.187], ["C", 0.6667, 0.8333, 0.187], ["C", 0.5, 1.0, 0.187], ["C", 0.6667, 0.3333, 0.187], ["C", 0.8333, 0.6667, 0.187], ["C", 0.8333, 0.1667, 0.187], ["Si", 1.0, 0.5, 0.2303], ["Si", 0.1667, 0.8333, 0.2303], ["Si", 0.0, 0.0, 0.2303], ["Si", 0.1667, 0.3333, 0.2303], ["Si", 0.3333, 0.6667, 0.2303], ["Si", 0.3333, 0.1667, 0.2303], ["Si", 0.5, 0.5, 0.2303], ["Si", 0.6667, 0.8333, 0.2303], ["Si", 0.5, 1.0, 0.2303], ["Si", 0.6667, 0.3333, 0.2303], ["Si", 0.8333, 0.6667, 0.2303], ["Si", 0.8333, 0.1667, 0.2303], ["C", 0.1667, 0.6667, 0.2447], ["C", 0.3333, 0.0, 0.2447], ["C", 0.1667, 0.1667, 0.2447], ["C", 0.3333, 0.5, 0.2447], ["C", 0.5, 0.8333, 0.2447], ["C", 0.5, 0.3333, 0.2447], ["C", 0.6667, 0.6667, 0.2447], ["C", 0.8333, 0.0, 0.2447], ["C", 0.6667, 0.1667, 0.2447], ["C", 0.8333, 0.5, 0.2447], ["C", 0.0, 0.8333, 0.2447], ["C", 0.0, 0.3333, 0.2447], ["H", 0.1667, 0.6667, 0.2691], ["H", 0.3333, 0.0, 0.2691], ["H", 0.1667, 0.1667, 0.2691], ["H", 0.3333, 0.5, 0.2691], ["H", 0.5, 0.8333, 0.2691], ["H", 0.5, 0.3333, 0.2691], ["H", 0.6667, 0.6667, 0.2691], ["H", 0.8333, 0.0, 0.2691], ["H", 0.6667, 0.1667, 0.2691], ["H", 0.8333, 0.5, 0.2691], ["H", 0.0, 0.8333, 0.2691], ["H", 0.0, 0.3333, 0.2691], ["O", 0.2526, 0.5937, 0.779], ["Hf", 0.6096, 0.1265, 0.8714], ["O", 0.8281, 0.1871, 0.6632], ["Hf", 0.3055, 0.3238, 0.6928], ["O", 0.5437, 0.2672, 0.8581], ["Hf", 0.8482, 0.3985, 0.6945], ["N", 0.3152, 0.3878, 0.7785], ["O", 0.2722, 0.8563, 0.7887], ["N", 0.9841, 0.4983, 0.9593], ["O", 0.8389, 0.16, 0.9612], ["O", 0.4883, 0.0152, 0.6652], ["O", 0.1444, 0.0369, 0.7791], ["Hf", 0.9043, 0.281, 0.8121], ["O", 0.107, 0.7821, 0.8392], ["N", 0.3411, 0.1839, 0.6661], ["N", 0.2677, 0.6267, 0.8402], ["Hf", 0.3294, 0.2172, 0.8779], ["Hf", 0.8397, 0.8031, 0.6951], ["N", 0.781, 0.1411, 0.8473], ["N", 0.6558, 0.5097, 0.7782], ["O", 0.3299, 0.661, 0.9624], ["O", 0.671, 0.2508, 0.7258], ["N", 0.0025, 0.9981, 0.9577], ["O", 0.0052, 0.8524, 0.903], ["O", 0.7234, 0.3073, 0.7932], ["Hf", 0.2905, 0.9744, 0.8261], ["O", 0.6903, 0.2608, 0.9108], ["O", 0.437, 0.1685, 0.7982], ["Hf", 0.9359, 0.6927, 0.871], ["O", 0.5527, 0.9498, 0.8986], ["O", 0.4692, 0.4948, 0.6636], ["N", 0.8109, 0.8884, 0.7786], ["O", 0.8258, 0.9909, 0.7188], ["O", 0.8487, 0.5484, 0.7198], ["Hf", 0.5391, 0.135, 0.7622], ["O", 0.835, 0.6726, 0.6633], ["O", 0.4276, 0.4165, 0.8361], ["O", 0.5069, 0.5103, 0.9633], ["Hf", 0.4916, 0.1779, 0.694], ["N", 0.369, 0.0217, 0.7277], ["Hf", 0.4844, 0.6711, 0.6924], ["Hf", 0.0226, 0.192, 0.9352], ["O", 0.9711, 0.9939, 0.6656], ["O", 0.4383, 0.9494, 0.8491], ["N", 0.2715, 0.6054, 0.9024], ["O", 0.9915, 0.5008, 0.6623], ["Hf", 0.5055, 0.172, 0.9395], ["O", 0.5331, 0.684, 0.7794], ["Hf", 0.1559, 0.4156, 0.7513], ["Hf", 0.6328, 0.8634, 0.7514], ["Hf", 0.1931, 0.2176, 0.8081], ["O", 0.5576, 0.7016, 0.9009], ["O", 0.1286, 0.203, 0.7212], ["Hf", 0.7455, 0.7628, 0.8162], ["O", 0.6528, 0.6846, 0.7207], ["O", 0.138, 0.1483, 0.9023], ["N", 0.5169, 0.0149, 0.961], ["Hf", 0.5887, 0.5639, 0.8754], ["O", 0.9782, 0.336, 0.7163], ["N", 0.1902, 0.3538, 0.9579], ["N", 0.1748, 0.834, 0.9578], ["N", 0.3339, 0.5025, 0.7198], ["Hf", 0.94, 0.1029, 0.8661], ["O", 0.663, 0.3497, 0.964], ["O", 0.3317, 0.1605, 0.9627], ["O", 0.9905, 0.446, 0.7755], ["O", 0.8342, 0.6599, 0.9617], ["Hf", 0.3202, 0.838, 0.6961], ["O", 0.1412, 0.3089, 0.6632], ["Hf", 0.9607, 0.1631, 0.6918], ["O", 0.3363, 0.6853, 0.6637], ["O", 0.5583, 0.7104, 0.8414], ["Hf", 0.9785, 0.0262, 0.7554], ["Hf", 0.3793, 0.5646, 0.8112], ["O", 0.9696, 0.474, 0.8344], ["Hf", 0.8165, 0.8, 0.9312], ["N", 0.4919, 0.8301, 0.7166], ["Hf", 0.6674, 0.9857, 0.9377], ["Hf", 0.1235, 0.6397, 0.8058], ["Hf", 0.43, 0.7594, 0.8733], ["Hf", 0.8353, 0.5053, 0.7637], ["O", 0.6147, 0.0134, 0.7736], ["N", 0.7546, 0.6054, 0.904], ["N", 0.0805, 0.2854, 0.8369], ["Hf", 0.3694, 0.5193, 0.9346], ["O", 0.1665, 0.7235, 0.7254], ["O", 0.4177, 0.412, 0.9006], ["O", 0.6694, 0.3317, 0.6647], ["O", 0.1803, 0.8381, 0.6637], ["O", 0.9978, 0.2876, 0.8969], ["Hf", 0.1651, 0.8712, 0.7514], ["Hf", 0.8183, 0.4776, 0.9303], ["O", 0.8359, 0.9986, 0.9089], ["O", 0.6725, 0.8139, 0.6647], ["Hf", 0.0987, 0.4745, 0.8718], ["O", 0.0022, 0.8809, 0.7264], ["N", 0.6743, 0.8276, 0.9599], ["Hf", 0.1551, 0.6529, 0.9366], ["N", 0.3624, 0.082, 0.9042], ["N", 0.213, 0.0997, 0.8422], ["O", 0.0155, 0.2151, 0.7781], ["O", 0.8757, 0.9044, 0.8466], ["Hf", 0.4964, 0.4956, 0.7503], ["O", 0.467, 0.3326, 0.7205], ["Hf", 0.1682, 0.9898, 0.9315], ["N", 0.9962, 0.5711, 0.8975], ["O", 0.9921, 0.6952, 0.7786], ["N", 0.7461, 0.588, 0.8403], ["Hf", 0.598, 0.3833, 0.817]]}, "structure_after_r2scan": {"lattice_angstrom": [[9.228, 5.328, 0.0], [-9.228, 5.328, 0.0], [0.0, 0.0, 43.741]], "sites_fractional": [["Si", 0.9993, 0.5016, 0.6258], ["Si", 0.1672, 0.834, 0.6276], ["Si", 0.9958, 0.9979, 0.6272], ["Si", 0.1599, 0.3291, 0.6254], ["Si", 0.3303, 0.6679, 0.6262], ["Si", 0.3318, 0.1662, 0.6277], ["Si", 0.4945, 0.4974, 0.6262], ["Si", 0.6672, 0.8306, 0.6272], ["Si", 0.4961, 0.0014, 0.6274], ["Si", 0.6651, 0.3339, 0.6265], ["Si", 0.832, 0.665, 0.6262], ["Si", 0.8287, 0.1693, 0.6258], ["C", 0.1654, 0.6674, 0.612], ["C", 0.3316, 0.0004, 0.6122], ["C", 0.1634, 0.1637, 0.6126], ["C", 0.3281, 0.4987, 0.6125], ["C", 0.5006, 0.8348, 0.6135], ["C", 0.4987, 0.3335, 0.6125], ["C", 0.6638, 0.6639, 0.6123], ["C", 0.8307, 0.0008, 0.613], ["C", 0.6625, 0.1663, 0.6123], ["C", 0.8312, 0.4992, 0.612], ["C", 0.9989, 0.8335, 0.613], ["C", 0.9969, 0.3332, 0.6116], ["Si", 0.1666, 0.6669, 0.569], ["Si", 0.333, 0.0002, 0.5693], ["Si", 0.166, 0.1653, 0.5692], ["Si", 0.3321, 0.4997, 0.569], ["Si", 0.5004, 0.834, 0.5695], ["Si", 0.5, 0.3333, 0.5692], ["Si", 0.666, 0.6658, 0.5691], ["Si", 0.8328, 0.0, 0.5693], ["Si", 0.6655, 0.1663, 0.569], ["Si", 0.8326, 0.4997, 0.5689], ["Si", 0.0003, 0.8338, 0.5694], ["Si", 0.9996, 0.3333, 0.5687], ["C", 0.1667, 0.5, 0.5547], ["C", 0.3333, 0.8333, 0.5547], ["C", 0.1667, 1.0, 0.5547], ["C", 0.3333, 0.3333, 0.5547], ["C", 0.5, 0.6667, 0.5547], ["C", 0.5, 0.1667, 0.5547], ["C", 0.6667, 0.5, 0.5547], ["C", 0.8333, 0.8333, 0.5547], ["C", 0.6667, 1.0, 0.5547], ["C", 0.8333, 0.3333, 0.5547], ["C", 0.0, 0.6667, 0.5547], ["C", 0.0, 0.1667, 0.5547], ["Si", 0.1667, 0.5, 0.5114], ["Si", 0.3333, 0.8333, 0.5114], ["Si", 0.1667, 1.0, 0.5114], ["Si", 0.3333, 0.3333, 0.5114], ["Si", 0.5, 0.6667, 0.5114], ["Si", 0.5, 0.1667, 0.5114], ["Si", 0.6667, 0.5, 0.5114], ["Si", 0.8333, 0.8333, 0.5114], ["Si", 0.6667, 1.0, 0.5114], ["Si", 0.8333, 0.3333, 0.5114], ["Si", 0.0, 0.6667, 0.5114], ["Si", 0.0, 0.1667, 0.5114], ["C", 0.1667, 0.6667, 0.497], ["C", 0.3333, 0.0, 0.497], ["C", 0.1667, 0.1667, 0.497], ["C", 0.3333, 0.5, 0.497], ["C", 0.5, 0.8333, 0.497], ["C", 0.5, 0.3333, 0.497], ["C", 0.6667, 0.6667, 0.497], ["C", 0.8333, 0.0, 0.497], ["C", 0.6667, 0.1667, 0.497], ["C", 0.8333, 0.5, 0.497], ["C", 0.0, 0.8333, 0.497], ["C", 0.0, 0.3333, 0.497], ["Si", 0.1667, 0.6667, 0.4538], ["Si", 0.3333, 0.0, 0.4538], ["Si", 0.1667, 0.1667, 0.4538], ["Si", 0.3333, 0.5, 0.4538], ["Si", 0.5, 0.8333, 0.4538], ["Si", 0.5, 0.3333, 0.4538], ["Si", 0.6667, 0.6667, 0.4538], ["Si", 0.8333, 0.0, 0.4538], ["Si", 0.6667, 0.1667, 0.4538], ["Si", 0.8333, 0.5, 0.4538], ["Si", 0.0, 0.8333, 0.4538], ["Si", 0.0, 0.3333, 0.4538], ["C", 1.0, 0.5, 0.4396], ["C", 0.1667, 0.8333, 0.4396], ["C", 0.0, 0.0, 0.4396], ["C", 0.1667, 0.3333, 0.4396], ["C", 0.3333, 0.6667, 0.4396], ["C", 0.3333, 0.1667, 0.4396], ["C", 0.5, 0.5, 0.4396], ["C", 0.6667, 0.8333, 0.4396], ["C", 0.5, 1.0, 0.4396], ["C", 0.6667, 0.3333, 0.4396], ["C", 0.8333, 0.6667, 0.4396], ["C", 0.8333, 0.1667, 0.4396], ["Si", 1.0, 0.5, 0.3963], ["Si", 0.1667, 0.8333, 0.3963], ["Si", 0.0, 0.0, 0.3963], ["Si", 0.1667, 0.3333, 0.3963], ["Si", 0.3333, 0.6667, 0.3963], ["Si", 0.3333, 0.1667, 0.3963], ["Si", 0.5, 0.5, 0.3963], ["Si", 0.6667, 0.8333, 0.3963], ["Si", 0.5, 1.0, 0.3963], ["Si", 0.6667, 0.3333, 0.3963], ["Si", 0.8333, 0.6667, 0.3963], ["Si", 0.8333, 0.1667, 0.3963], ["C", 0.1667, 0.6667, 0.3818], ["C", 0.3333, 0.0, 0.3818], ["C", 0.1667, 0.1667, 0.3818], ["C", 0.3333, 0.5, 0.3818], ["C", 0.5, 0.8333, 0.3818], ["C", 0.5, 0.3333, 0.3818], ["C", 0.6667, 0.6667, 0.3818], ["C", 0.8333, 0.0, 0.3818], ["C", 0.6667, 0.1667, 0.3818], ["C", 0.8333, 0.5, 0.3818], ["C", 0.0, 0.8333, 0.3818], ["C", 0.0, 0.3333, 0.3818], ["H", 0.1667, 0.6667, 0.3574], ["H", 0.3333, 0.0, 0.3574], ["H", 0.1667, 0.1667, 0.3574], ["H", 0.3333, 0.5, 0.3574], ["H", 0.5, 0.8333, 0.3574], ["H", 0.5, 0.3333, 0.3574], ["H", 0.6667, 0.6667, 0.3574], ["H", 0.8333, 0.0, 0.3574], ["H", 0.6667, 0.1667, 0.3574], ["H", 0.8333, 0.5, 0.3574], ["H", 0.0, 0.8333, 0.3574], ["H", 0.0, 0.3333, 0.3574], ["Si", 0.9983, 0.4983, 0.9987], ["Si", 0.1695, 0.8324, 0.9981], ["Si", 0.0014, 0.9985, 0.9981], ["Si", 0.1741, 0.3372, 0.9981], ["Si", 0.3346, 0.6658, 0.0007], ["Si", 0.333, 0.1651, 0.001], ["Si", 0.5041, 0.5021, 0.0008], ["Si", 0.669, 0.8305, 0.9996], ["Si", 0.5031, 0.0007, 0.0002], ["Si", 0.6683, 0.3365, 0.0017], ["Si", 0.8359, 0.6658, 0.0001], ["Si", 0.8368, 0.1663, 0.0003], ["C", 0.1669, 0.6653, 0.0137], ["C", 0.3347, 0.9989, 0.0143], ["C", 0.1671, 0.167, 0.0135], ["C", 0.3366, 0.501, 0.0147], ["C", 0.5019, 0.8327, 0.014], ["C", 0.4998, 0.3328, 0.0147], ["C", 0.6705, 0.6665, 0.0148], ["C", 0.8353, 0.9993, 0.014], ["C", 0.6708, 0.169, 0.0143], ["C", 0.8351, 0.5005, 0.0147], ["C", 0.0028, 0.8333, 0.0134], ["C", 0.0037, 0.3338, 0.013], ["Si", 0.1664, 0.6664, 0.0571], ["Si", 0.3331, 0.9991, 0.0574], ["Si", 0.1661, 0.1666, 0.057], ["Si", 0.3334, 0.4998, 0.0576], ["Si", 0.5002, 0.8331, 0.0573], ["Si", 0.4996, 0.3332, 0.0578], ["Si", 0.6675, 0.6669, 0.0576], ["Si", 0.8339, 0.9997, 0.0572], ["Si", 0.6676, 0.1671, 0.0576], ["Si", 0.8339, 0.5003, 0.0577], ["Si", 0.0006, 0.8335, 0.0569], ["Si", 0.0009, 0.3335, 0.0569], ["C", 0.1667, 0.5, 0.0718], ["C", 0.3333, 0.8333, 0.0718], ["C", 0.1667, 1.0, 0.0718], ["C", 0.3333, 0.3333, 0.0718], ["C", 0.5, 0.6667, 0.0718], ["C", 0.5, 0.1667, 0.0718], ["C", 0.6667, 0.5, 0.0718], ["C", 0.8333, 0.8333, 0.0718], ["C", 0.6667, 1.0, 0.0718], ["C", 0.8333, 0.3333, 0.0718], ["C", 0.0, 0.6667, 0.0718], ["C", 0.0, 0.1667, 0.0718], ["Si", 0.1667, 0.5, 0.1151], ["Si", 0.3333, 0.8333, 0.1151], ["Si", 0.1667, 1.0, 0.1151], ["Si", 0.3333, 0.3333, 0.1151], ["Si", 0.5, 0.6667, 0.1151], ["Si", 0.5, 0.1667, 0.1151], ["Si", 0.6667, 0.5, 0.1151], ["Si", 0.8333, 0.8333, 0.1151], ["Si", 0.6667, 1.0, 0.1151], ["Si", 0.8333, 0.3333, 0.1151], ["Si", 0.0, 0.6667, 0.1151], ["Si", 0.0, 0.1667, 0.1151], ["C", 0.1667, 0.6667, 0.1295], ["C", 0.3333, 0.0, 0.1295], ["C", 0.1667, 0.1667, 0.1295], ["C", 0.3333, 0.5, 0.1295], ["C", 0.5, 0.8333, 0.1295], ["C", 0.5, 0.3333, 0.1295], ["C", 0.6667, 0.6667, 0.1295], ["C", 0.8333, 0.0, 0.1295], ["C", 0.6667, 0.1667, 0.1295], ["C", 0.8333, 0.5, 0.1295], ["C", 0.0, 0.8333, 0.1295], ["C", 0.0, 0.3333, 0.1295], ["Si", 0.1667, 0.6667, 0.1727], ["Si", 0.3333, 0.0, 0.1727], ["Si", 0.1667, 0.1667, 0.1727], ["Si", 0.3333, 0.5, 0.1727], ["Si", 0.5, 0.8333, 0.1727], ["Si", 0.5, 0.3333, 0.1727], ["Si", 0.6667, 0.6667, 0.1727], ["Si", 0.8333, 0.0, 0.1727], ["Si", 0.6667, 0.1667, 0.1727], ["Si", 0.8333, 0.5, 0.1727], ["Si", 0.0, 0.8333, 0.1727], ["Si", 0.0, 0.3333, 0.1727], ["C", 1.0, 0.5, 0.187], ["C", 0.1667, 0.8333, 0.187], ["C", 0.0, 0.0, 0.187], ["C", 0.1667, 0.3333, 0.187], ["C", 0.3333, 0.6667, 0.187], ["C", 0.3333, 0.1667, 0.187], ["C", 0.5, 0.5, 0.187], ["C", 0.6667, 0.8333, 0.187], ["C", 0.5, 1.0, 0.187], ["C", 0.6667, 0.3333, 0.187], ["C", 0.8333, 0.6667, 0.187], ["C", 0.8333, 0.1667, 0.187], ["Si", 1.0, 0.5, 0.2303], ["Si", 0.1667, 0.8333, 0.2303], ["Si", 0.0, 0.0, 0.2303], ["Si", 0.1667, 0.3333, 0.2303], ["Si", 0.3333, 0.6667, 0.2303], ["Si", 0.3333, 0.1667, 0.2303], ["Si", 0.5, 0.5, 0.2303], ["Si", 0.6667, 0.8333, 0.2303], ["Si", 0.5, 1.0, 0.2303], ["Si", 0.6667, 0.3333, 0.2303], ["Si", 0.8333, 0.6667, 0.2303], ["Si", 0.8333, 0.1667, 0.2303], ["C", 0.1667, 0.6667, 0.2447], ["C", 0.3333, 0.0, 0.2447], ["C", 0.1667, 0.1667, 0.2447], ["C", 0.3333, 0.5, 0.2447], ["C", 0.5, 0.8333, 0.2447], ["C", 0.5, 0.3333, 0.2447], ["C", 0.6667, 0.6667, 0.2447], ["C", 0.8333, 0.0, 0.2447], ["C", 0.6667, 0.1667, 0.2447], ["C", 0.8333, 0.5, 0.2447], ["C", 0.0, 0.8333, 0.2447], ["C", 0.0, 0.3333, 0.2447], ["H", 0.1667, 0.6667, 0.2691], ["H", 0.3333, 0.0, 0.2691], ["H", 0.1667, 0.1667, 0.2691], ["H", 0.3333, 0.5, 0.2691], ["H", 0.5, 0.8333, 0.2691], ["H", 0.5, 0.3333, 0.2691], ["H", 0.6667, 0.6667, 0.2691], ["H", 0.8333, 0.0, 0.2691], ["H", 0.6667, 0.1667, 0.2691], ["H", 0.8333, 0.5, 0.2691], ["H", 0.0, 0.8333, 0.2691], ["H", 0.0, 0.3333, 0.2691], ["O", 0.2558, 0.5846, 0.7793], ["Hf", 0.614, 0.1159, 0.8705], ["O", 0.8304, 0.1854, 0.6637], ["Hf", 0.3107, 0.3241, 0.6922], ["O", 0.5412, 0.2533, 0.8579], ["Hf", 0.8487, 0.393, 0.6943], ["N", 0.3225, 0.3834, 0.7779], ["O", 0.2722, 0.8443, 0.789], ["N", 0.9869, 0.4988, 0.9593], ["O", 0.8407, 0.1576, 0.9615], ["O", 0.4895, 0.0109, 0.6655], ["O", 0.1502, 0.0287, 0.7788], ["Hf", 0.9087, 0.2653, 0.8118], ["O", 0.1087, 0.7685, 0.8399], ["N", 0.3437, 0.1812, 0.6664], ["N", 0.2691, 0.6151, 0.8405], ["Hf", 0.3266, 0.2064, 0.8775], ["Hf", 0.8453, 0.8033, 0.6947], ["N", 0.7847, 0.1249, 0.8474], ["N", 0.6648, 0.5175, 0.7806], ["O", 0.3262, 0.6542, 0.9626], ["O", 0.6703, 0.2423, 0.726], ["N", 0.0038, 0.9975, 0.9582], ["O", 0.0011, 0.8451, 0.9042], ["O", 0.7216, 0.3003, 0.793], ["Hf", 0.2884, 0.9609, 0.8263], ["O", 0.6906, 0.253, 0.9104], ["O", 0.4352, 0.1575, 0.798], ["Hf", 0.9319, 0.6927, 0.8698], ["O", 0.5535, 0.9423, 0.8984], ["O", 0.4724, 0.4933, 0.6637], ["N", 0.8203, 0.8873, 0.7795], ["O", 0.8321, 0.9889, 0.7192], ["O", 0.8482, 0.5395, 0.7207], ["Hf", 0.5396, 0.1238, 0.762], ["O", 0.8356, 0.669, 0.6636], ["O", 0.4174, 0.395, 0.8354], ["O", 0.5065, 0.5094, 0.9636], ["Hf", 0.4924, 0.1717, 0.6938], ["N", 0.3692, 0.0133, 0.7278], ["Hf", 0.4916, 0.6719, 0.6924], ["Hf", 0.0213, 0.1881, 0.9348], ["O", 0.9752, 0.9931, 0.6657], ["O", 0.4393, 0.9389, 0.849], ["N", 0.2745, 0.6032, 0.9025], ["O", 0.9926, 0.4992, 0.6628], ["Hf", 0.5047, 0.1674, 0.9388], ["O", 0.5426, 0.6838, 0.7809], ["Hf", 0.1614, 0.4096, 0.7507], ["Hf", 0.6415, 0.8607, 0.7516], ["Hf", 0.2039, 0.209, 0.8077], ["O", 0.5616, 0.6939, 0.9017], ["O", 0.1339, 0.2032, 0.7208], ["Hf", 0.7385, 0.7363, 0.8131], ["O", 0.6588, 0.6843, 0.7211], ["O", 0.1363, 0.1415, 0.9021], ["N", 0.5201, 0.0146, 0.9612], ["Hf", 0.5874, 0.5521, 0.8758], ["O", 0.9789, 0.3317, 0.7165], ["N", 0.189, 0.3478, 0.9582], ["N", 0.1761, 0.8317, 0.9584], ["N", 0.3434, 0.5008, 0.7203], ["Hf", 0.9457, 0.0828, 0.8652], ["O", 0.6631, 0.346, 0.9637], ["O", 0.3341, 0.1571, 0.963], ["O", 0.9919, 0.4372, 0.7759], ["O", 0.8332, 0.6587, 0.962], ["Hf", 0.3213, 0.8317, 0.6961], ["O", 0.1446, 0.3084, 0.6634], ["Hf", 0.965, 0.162, 0.6918], ["O", 0.3401, 0.6819, 0.6641], ["O", 0.5578, 0.6923, 0.8419], ["Hf", 0.9863, 0.0224, 0.7551], ["Hf", 0.3818, 0.556, 0.811], ["O", 0.9712, 0.4578, 0.8343], ["Hf", 0.8094, 0.7894, 0.9307], ["N", 0.4947, 0.8257, 0.7177], ["Hf", 0.6688, 0.9832, 0.9376], ["Hf", 0.1245, 0.6268, 0.806], ["Hf", 0.434, 0.7511, 0.873], ["Hf", 0.8372, 0.4967, 0.7643], ["O", 0.6222, 0.0095, 0.7742], ["N", 0.7533, 0.5969, 0.9044], ["N", 0.0778, 0.2626, 0.8359], ["Hf", 0.3674, 0.5125, 0.9346], ["O", 0.1709, 0.7146, 0.7258], ["O", 0.4156, 0.4022, 0.9009], ["O", 0.6696, 0.3283, 0.6649], ["O", 0.1809, 0.8345, 0.6642], ["O", 0.0003, 0.2826, 0.8963], ["Hf", 0.1665, 0.8614, 0.7516], ["Hf", 0.8188, 0.4701, 0.9294], ["O", 0.8365, 0.9936, 0.909], ["O", 0.6763, 0.8142, 0.6649], ["Hf", 0.097, 0.4705, 0.8727], ["O", 0.0055, 0.8737, 0.7263], ["N", 0.6741, 0.827, 0.9604], ["Hf", 0.156, 0.6529, 0.9362], ["N", 0.357, 0.0725, 0.9047], ["N", 0.2052, 0.082, 0.8428], ["O", 0.0246, 0.2105, 0.7772], ["O", 0.8702, 0.8701, 0.8479], ["Hf", 0.5034, 0.4911, 0.7498], ["O", 0.4695, 0.3271, 0.7208], ["Hf", 0.1645, 0.984, 0.9322], ["N", 0.9984, 0.5701, 0.8975], ["O", 0.9926, 0.6863, 0.7794], ["N", 0.7426, 0.5682, 0.8413], ["Hf", 0.5981, 0.3703, 0.8171]]}, "definitions": "The barrier for holes is the channel's valence edge less the insulator's, and that for electrons is the insulator's conduction edge less the channel's. By our own rule, the glass's valence edge passes over one filled level for every 20 anions, which in oxides usually puts it 0.2 to 0.7 eV under the highest, and with nitrogen can put it further. Its conduction edge passes over up to as many empty levels that are spread over fewer than ten atoms.", "run_times": ["r²SCAN and HSE06 on the channel's crystal (8 atoms): 8 s on 16 vCPUs (Intel Xeon).", "melt, quench and vibrations of the glass with PET-MAD, 6 runs (104 atoms): 945 to 2,884 s each on 4 vCPUs (AMD EPYC, Intel Xeon).", "r²SCAN relaxation of the glass in the DFT code, 6 runs (104 atoms): 218 to 362 s each on 16 vCPUs (AMD EPYC, Intel Xeon).", "levels of the glass in the DFT code, once with HSE06 and twice with dielectric-dependent PBE0, 6 runs (104 atoms): 527 to 971 s each on 16 vCPUs (AMD EPYC, Intel Xeon).", "melt and quench of the insulator on the channel with PET-MAD, 10 runs (277 atoms): 657 to 1,620 s each on 16 vCPUs (AMD EPYC, Intel Xeon).", "r²SCAN relaxation of the stack in the DFT code, 10 runs (373 atoms): 252 to 827 s each on 16 vCPUs (AMD EPYC, Intel Xeon)."]}